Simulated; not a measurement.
{"formula": "Ba2GdCu5S6", "space_group": "C2/m", "property": "electric field gradients and quadrupole couplings", "method": {"name": "r²SCAN", "program": "dft", "known_error": "In our tests on 74 crystals, none a known magnet or with a U, 83 quadrupole couplings lay typically 10% from the measured ones, but small ones can be far off, and in four salts with nearly degenerate d orbitals Fe's Mössbauer splittings were mostly 1.6 to 3 times too large."}, "notes": ["The gradients are for atoms at rest. Vzz is the tensor's principal value of largest size. A coupling is the size of eQVzz/h, for the isotope's tabulated quadrupole moment Q (Stone, IAEA, INDC(NDS)-0833, 2021). A site's number counts its element's sites in the structure's order.", "Spin–orbit coupling is left out, which can move the gradients at and beside Gd. In our tests it moved some heavy elements' by next to nothing, and Bi's in Bi₂Se₃ by over half.", "The gradient at Gd is less sure than the known error says: in our tests on three metals, Gd's was 0.4 to 1.6 times the measured one.", "The gradients are those of the magnetic state, whose order, uneven filling of the orbitals or slight distortion can give a site a gradient or an asymmetry that the structure's symmetry forbids. Where it makes a site's atoms differ, the largest is given. An NQR line leaves out the hyperfine field of that order, which would split it.", "The remaining notes are on the crystal's structure and ground state.", "The gap in r²SCAN is typically 20 to 30% too narrow, by our tests.", "r²SCAN can choose the wrong magnetic order, or give one to a crystal that really has none."], "values": {"sites": {"Ba": {"Vzz_1e21_V_per_m2": -2.18, "asymmetry": 0.61, "isotope": "137Ba", "quadrupole_coupling_size_MHz": 12.5, "highest_NQR_line_MHz": 6.6}, "Gd": {"Vzz_1e21_V_per_m2": -2.8, "asymmetry": 0.46, "isotope": "155Gd", "quadrupole_coupling_size_MHz": 85.9, "highest_NQR_line_MHz": 44.4}, "Cu1": {"Vzz_1e21_V_per_m2": -6.77, "asymmetry": 0.42, "Vzz_axis": "towards a neighbouring S", "isotope": "63Cu", "quadrupole_coupling_size_MHz": 36.0, "highest_NQR_line_MHz": 18.5}, "Cu2": {"Vzz_1e21_V_per_m2": 8.7, "asymmetry": 0.24, "Vzz_axis": "at 89° to its shortest bond (to S)", "isotope": "63Cu", "quadrupole_coupling_size_MHz": 46.3, "highest_NQR_line_MHz": 23.4}, "Cu3": {"Vzz_1e21_V_per_m2": 0.68, "asymmetry": 0.14, "Vzz_axis": "at 62° to its shortest bond (to S)", "isotope": "63Cu", "quadrupole_coupling_size_MHz": 3.59, "highest_NQR_line_MHz": 1.8}, "S1": {"Vzz_1e21_V_per_m2": -2.62, "asymmetry": 0.67, "isotope": "33S", "quadrupole_coupling_size_MHz": 4.4, "highest_NQR_line_MHz": 2.36}, "S2": {"Vzz_1e21_V_per_m2": -2.84, "asymmetry": 0.36, "isotope": "33S", "quadrupole_coupling_size_MHz": 4.76, "highest_NQR_line_MHz": 2.43}, "S3": {"Vzz_1e21_V_per_m2": 3.78, "asymmetry": 0.05, "isotope": "33S", "quadrupole_coupling_size_MHz": 6.34, "highest_NQR_line_MHz": 3.17}}}, "structure": {"cell": {"a": 13.79, "b": 4.035, "c": 10.208, "beta": 91.79}, "sites": [["Ba", "4i", 0.2604, 0, 0.7701], ["Gd", "2a", 0, 0, 0], ["Cu", "2d", 0, 0.5, 0.5], ["Cu", "4i", 0.1135, 0, 0.4725], ["Cu", "4i", 0.4691, 0, 0.2489], ["S", "4i", 0.0626, 0, 0.2576], ["S", "4i", 0.3498, 0, 0.4272], ["S", "4i", 0.3694, 0, 0.0601]], "relaxed_in": "r²SCAN", "starting_structure": "a guess, made by putting other elements into another crystal's structure, and relaxing or resizing it with learned potentials"}, "ground_state": {"method": "r²SCAN", "program": "dft", "energy_above_hull_meV_per_atom": 3, "magnetic_order": "antiferromagnetic"}, "notes_on_the_results": {"notes": ["By Löwdin's projections, Cu1's d orbitals hold 9.78 electrons, and dxy + dx²−y² − (dxz + dyz)/2 − dz² is +0.13, with z along the axis of Vzz; Cu2's d orbitals hold 9.81 electrons, and dxy + dx²−y² − (dxz + dyz)/2 − dz² is −0.02, with z along the axis of Vzz; Cu3's d orbitals hold 9.80 electrons, and dxy + dx²−y² − (dxz + dyz)/2 − dz² is −0.01, with z along the axis of Vzz. These counts move charge from anions to cations, so they compare only between sites with like neighbours, and to about 0.03 electron. A positive imbalance makes Vzz more positive, but uneven p orbitals, which aren't counted, often outweigh it."]}, "run_times": {"this_property": ["r²SCAN single point with electric field gradients (28 atoms, 90 k-points, spin-polarised): 61 s on 16 vCPUs (AMD EPYC).", "r²SCAN single point (28 atoms, 90 k-points, spin-polarised): 2.6 min on 16 vCPUs (Intel Xeon).", "Together these used 58 vCPU-minutes."]}}